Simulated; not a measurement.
{"formula": "RbCrP2O7", "space_group": "P2_1/c", "property": "electric field gradients and quadrupole couplings", "method": {"name": "r²SCAN+U (U = 1 eV on Cr)", "program": "dft", "known_error": "In our tests on 74 crystals, none a known magnet or with a U, 83 quadrupole couplings lay typically 10% from the measured ones, but small ones can be far off, and in four salts with nearly degenerate d orbitals Fe's Mössbauer splittings were mostly 1.6 to 3 times too large."}, "notes": ["The gradients are for atoms at rest. Vzz is the tensor's principal value of largest size. A coupling is the size of eQVzz/h, for the isotope's tabulated quadrupole moment Q (Stone, IAEA, INDC(NDS)-0833, 2021). A site's number counts its element's sites in the structure's order.", "The gradients are those of the magnetic state, whose order, uneven filling of the orbitals or slight distortion can give a site a gradient or an asymmetry that the structure's symmetry forbids. Where it makes a site's atoms differ, the largest is given. An NQR line leaves out the hyperfine field of that order, which would split it.", "The remaining notes are on the crystal's structure and ground state.", "In our tests on oxides, the gap in r²SCAN with a U missed measured ones by 0.5 eV on average, and was about as often too wide as too narrow.", "r²SCAN+U can choose the wrong magnetic order, or give one to a crystal that really has none."], "structure": {"cell": {"a": 7.485, "b": 9.921, "c": 8.255, "beta": 106}, "sites": [["Rb", "4e", 0.185, 0.1864, 0.0506], ["Cr", "4e", 0.2373, 0.6005, 0.2608], ["P", "4e", 0.1309, 0.5964, 0.8327], ["P", "4e", 0.4339, 0.6328, 0.6887], ["O", "4e", 0.009, 0.5014, 0.2747], ["O", "4e", 0.0866, 0.7372, 0.758], ["O", "4e", 0.1454, 0.5898, 0.0166], ["O", "4e", 0.3189, 0.6037, 0.5111], ["O", "4e", 0.3299, 0.5537, 0.8089], ["O", "4e", 0.3706, 0.0757, 0.7663], ["O", "4e", 0.4439, 0.7188, 0.2402]], "relaxed_in": "r²SCAN+U (U = 1 eV on Cr)", "starting_structure": "a measured one from the Crystallography Open Database"}, "values": {"sites": {"Rb": {"Vzz_1e21_V_per_m2": -4.2, "asymmetry": 0.59, "Vzz_axis": "at 26° to its shortest bond (to O)", "isotope": "87Rb", "quadrupole_coupling_size_MHz": 13.6, "highest_NQR_line_MHz": 7.16}, "Cr": {"Vzz_1e21_V_per_m2": -0.4, "asymmetry": 0.56, "isotope": "53Cr", "quadrupole_coupling_size_MHz": 1.44, "highest_NQR_line_MHz": 0.757}, "P1": {"Vzz_1e21_V_per_m2": 4.87, "asymmetry": 0.14}, "P2": {"Vzz_1e21_V_per_m2": 5.28, "asymmetry": 0.11}, "O1": {"Vzz_1e21_V_per_m2": 9.76, "asymmetry": 0.28, "isotope": "17O", "quadrupole_coupling_size_MHz": 6.04, "highest_NQR_line_MHz": 1.78}, "O2": {"Vzz_1e21_V_per_m2": 9.35, "asymmetry": 0.41, "isotope": "17O", "quadrupole_coupling_size_MHz": 5.79, "highest_NQR_line_MHz": 1.68}, "O3": {"Vzz_1e21_V_per_m2": 10.8, "asymmetry": 0.17, "isotope": "17O", "quadrupole_coupling_size_MHz": 6.71, "highest_NQR_line_MHz": 2.0}, "O4": {"Vzz_1e21_V_per_m2": 10.6, "asymmetry": 0.13, "isotope": "17O", "quadrupole_coupling_size_MHz": 6.57, "highest_NQR_line_MHz": 1.97}, "O5": {"Vzz_1e21_V_per_m2": 12.6, "asymmetry": 0.55, "isotope": "17O", "quadrupole_coupling_size_MHz": 7.81, "highest_NQR_line_MHz": 2.23}, "O6": {"Vzz_1e21_V_per_m2": 9.8, "asymmetry": 0.33, "isotope": "17O", "quadrupole_coupling_size_MHz": 6.07, "highest_NQR_line_MHz": 1.78}, "O7": {"Vzz_1e21_V_per_m2": 9.81, "asymmetry": 0.4, "isotope": "17O", "quadrupole_coupling_size_MHz": 6.07, "highest_NQR_line_MHz": 1.77}}}, "ground_state": {"method": "r²SCAN+U", "program": "dft", "energy_above_hull_meV_per_atom": 0, "magnetic_order": "antiferromagnetic"}, "run_times": {"this_property": ["r²SCAN+U single point with electric field gradients (44 atoms, 72 k-points, spin-polarised): 1.9 min on 16 vCPUs (AMD EPYC)."]}}